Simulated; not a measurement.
{"formula": "Sr2Y4Cu2Fe2O13", "space_group": "C2/c", "property": "electric field gradients and quadrupole couplings", "method": {"name": "r²SCAN+U (U = 3 eV on Cu and 2.5 eV on Fe)", "program": "dft", "known_error": "In our tests on 74 crystals, none a known magnet or with a U, 83 quadrupole couplings lay typically 10% from the measured ones, but small ones can be far off, and in four salts with nearly degenerate d orbitals Fe's Mössbauer splittings were mostly 1.6 to 3 times too large."}, "notes": ["The gradients are for atoms at rest. Vzz is the tensor's principal value of largest size. A coupling is the size of eQVzz/h, for the isotope's tabulated quadrupole moment Q (Stone, IAEA, INDC(NDS)-0833, 2021). A site's number counts its element's sites in the structure's order.", "The gradients are those of the magnetic state, whose order, uneven filling of the orbitals or slight distortion can give a site a gradient or an asymmetry that the structure's symmetry forbids. Where it makes a site's atoms differ, the largest is given. An NQR line leaves out the hyperfine field of that order, which would split it.", "The remaining notes are on the crystal's structure and ground state.", "In our tests on ten oxides and oxychlorides of divalent Cu, the gap in r²SCAN with a U missed measured ones by 0.4 eV on average, and was from 1.0 too narrow to 0.4 too wide.", "r²SCAN+U can choose the wrong magnetic order, or give one to a crystal that really has none.", "Where Cu is beyond divalent, the gap and the moments can be false: r²SCAN with a U gave both to LaCuO₃, whose films are paramagnetic metals (Wang et al., arXiv:2504.07369, 2025)."], "caution": "Some of these results are doubtful; see the notes after them.", "values": {"sites": {"Sr": {"Vzz_1e21_V_per_m2": 3.08, "asymmetry": 0.32, "isotope": "87Sr", "quadrupole_coupling_size_MHz": 22.7, "highest_NQR_line_MHz": 3.75}, "Y1": {"Vzz_1e21_V_per_m2": 4.91, "asymmetry": 0.48}, "Y2": {"Vzz_1e21_V_per_m2": 5.7, "asymmetry": 0.63}, "Cu": {"Vzz_1e21_V_per_m2": -14.5, "asymmetry": 0.47, "Vzz_axis": "towards a neighbouring O", "isotope": "63Cu", "quadrupole_coupling_size_MHz": 77.4, "highest_NQR_line_MHz": 40.1}, "Fe": {"Vzz_1e21_V_per_m2": -2.96, "asymmetry": 0.39}, "O1": {"Vzz_1e21_V_per_m2": 1.73, "asymmetry": 0.17, "isotope": "17O", "quadrupole_coupling_size_MHz": 1.07, "highest_NQR_line_MHz": 0.319}, "O2": {"Vzz_1e21_V_per_m2": -1.27, "asymmetry": 0.93, "isotope": "17O", "quadrupole_coupling_size_MHz": 0.788, "highest_NQR_line_MHz": 0.211}, "O3": {"Vzz_1e21_V_per_m2": -5.19, "asymmetry": 0.95, "isotope": "17O", "quadrupole_coupling_size_MHz": 3.21, "highest_NQR_line_MHz": 0.857}, "O4": {"Vzz_1e21_V_per_m2": 7.26, "asymmetry": 0.45, "isotope": "17O", "quadrupole_coupling_size_MHz": 4.5, "highest_NQR_line_MHz": 1.3}, "O5": {"Vzz_1e21_V_per_m2": 6.77, "asymmetry": 0.41, "isotope": "17O", "quadrupole_coupling_size_MHz": 4.19, "highest_NQR_line_MHz": 1.22}, "O6": {"Vzz_1e21_V_per_m2": 7.3, "asymmetry": 0.14, "isotope": "17O", "quadrupole_coupling_size_MHz": 4.52, "highest_NQR_line_MHz": 1.35}, "O7": {"Vzz_1e21_V_per_m2": 3.85, "asymmetry": 0.28, "isotope": "17O", "quadrupole_coupling_size_MHz": 2.39, "highest_NQR_line_MHz": 0.705}}}, "structure": {"cell": {"a": 22.833, "b": 5.415, "c": 10.721, "beta": 117.48}, "sites": [["Sr", "8f", 0.2497, 0.0433, 0.3659], ["Y", "8f", 0.0659, 0.039, 0.1766], ["Y", "8f", 0.0659, 0.4553, 0.4537], ["Cu", "8f", 0.147, 0.0344, 0.0133], ["Fe", "8f", 0.1556, 0.4673, 0.7888], ["O", "4e", 0, 0.2476, 0.25], ["O", "8f", 0.0001, 0.2503, 0.5275], ["O", "8f", 0.1048, 0.2589, 0.8509], ["O", "8f", 0.1406, 0.2959, 0.1383], ["O", "8f", 0.1432, 0.2085, 0.646], ["O", "8f", 0.1442, 0.2471, 0.3926], ["O", "8f", 0.2465, 0.4447, 0.8877]], "relaxed_in": "r²SCAN+U (U = 3 eV on Cu and 2.5 eV on Fe)", "starting_structure": "a calculated one from the Materials Project"}, "ground_state": {"method": "r²SCAN+U", "program": "dft", "energy_above_hull_meV_per_atom": 3, "magnetic_order": "antiferromagnetic"}, "notes_on_the_results": {"notes": ["By Löwdin's projections, Cu's d orbitals hold 9.33 electrons, and dxy + dx²−y² − (dxz + dyz)/2 − dz² is −0.55, with z along the axis of Vzz. These counts move charge from anions to cations, so they compare only between sites with like neighbours, and to about 0.03 electron. A positive imbalance makes Vzz more positive, but uneven p orbitals, which aren't counted, often outweigh it.", "Where the asymmetry is near 1, Vzz's sign and axis say little.", "The remaining notes are on the crystal's structure and ground state.", "The electrons with a U may settle in several states, and this is the lowest that a search found in this cell."]}, "run_times": {"this_property": ["r²SCAN+U single point with electric field gradients (46 atoms, 64 k-points, spin-polarised): 5.5 min on 16 vCPUs (Intel Xeon).", "r²SCAN+U single point (46 atoms, 64 k-points, spin-polarised): 4.3 min on 16 vCPUs (Intel Xeon).", "Together these used 2.6 vCPU-hours."]}}